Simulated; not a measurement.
{"material": "amorphous Sb₄₂Ge₁₈S₂₃Te₁₇", "family": "infrared chalcogenide glasses", "design": {"base": "Sb", "second": "Ge", "second_percent": 18, "third": "S", "third_percent": 23, "fourth": "Te", "fourth_percent": 17}, "nominal_atomic_percent": {"Ge": 18.0, "S": 23.0, "Sb": 42.0, "Te": 17.0}, "method": "One cell of this glass, which learned potentials quenched from the melt and DFT then relaxed. One cell's values scatter about the glass's. The melts were cooled under a load, which was chosen to bring six trial glasses near their measured densities. So fast a quench leaves more disorder than a real glass has, and the composition may really crystallise or unmix. VASP then calculated the cells in r²SCAN+rVV10 at one k-point, without spin. A cell counts as relaxed if no force is over 0.15 eV/Å. A learned potential proposes how the ions follow a strain or a field, and directions in which it slides are pinned. That can leave one cell's modulus a fifth too high. The moduli are Voigt's averages, an upper bound. Neighbours are counted within 0.4 Å of the sum of their covalent radii but not across four-membered rings, and their means are over the atoms. The mean bond length averages each kind of bond's median. The formation energy is from the elements' crystals and molecules, whose runs had their own cutoff and k-meshes, with no correction. The electrons' responses are plain r²SCAN's. The spectrum is of independent electrons on a finer mesh, with the empty bands raised by HSE06's shift. Tauc's line is fitted where α is 100,000 to 400,000 per cm. The index is at 1550 nm, from that spectrum alone. The index leaves out the defects' absorption, below the Tauc gap or under 0.25 eV in r²SCAN. A nearly gapless cell's index can be a fifth from the others'.", "check_against_measurements": {"summary": "Against measurements on chalcogenide films and glasses, this method's mean error, and its root-mean-square error in a change, were: density 3% low and 4% (32 cases, and 1 with no value); Young's modulus 14% low and 20% (32 cases); index 7% high and 11% (18 cases); dielectric constant κ 4% high and 24% (8 cases, and 2 with no value); Tauc gap 22% low and 29% (27 cases). Over amorphous materials of all sorts, they were 1% high and 2% for 50 bond lengths, and 1% high and 13% for 53 coordination numbers. Between like materials the Tauc gap did no better than predicting no change. There were too few cases to judge dielectric constant κ. No formation energy or thermal conductivity was compared.", "properties": {"density": {"bar": "met", "least_change_taken_as_resolved": "10%"}, "Young's modulus": {"bar": "missed, with an error in a change of 20%, against a bar of 13% and 44% for predicting no change", "least_change_taken_as_resolved": "22%"}, "refractive index": {"bar": "missed, with an error in a change of 11%, against a bar of 3.5% and 22% for predicting no change", "least_change_taken_as_resolved": "13%"}, "mean bond length": {"bar": "missed, with an error in a change of 2.7% among films, against a bar of 2% and 22% for predicting no change", "least_change_taken_as_resolved": "4%"}, "mean coordination number": {"bar": "missed, with an error in a change of 13% (15% among films), against a bar of 10% and 69% for predicting no change", "least_change_taken_as_resolved": "17%"}}, "failed": {"Tauc gap, between like materials": "an error in a change of 29%, against a bar of 9% and 24% for predicting no change"}}, "atoms_in_the_cell": {"Ge": 18, "S": 23, "Sb": 42, "Te": 17}, "density_g_per_cm3": 5.179, "youngs_modulus_gpa": 28.212, "mean_coordination": 2.88, "mean_bond_length_angstrom": 2.673, "formation_energy_ev_per_atom": -0.017, "bulk_modulus_gpa": 22.77, "shear_modulus_gpa": 10.905, "failures": [], "structure_from_the_learned_potential": {"cubic_cell_side_angstrom": 14.369, "positions_angstrom": {"Ge": [[3.215, 7.164, 1.626], [5.424, 7.234, 5.828], [9.739, 12.116, 4.239], [13.212, 5.858, 7.325], [9.669, 3.223, 4.631], [10.373, 6.141, 9.08], [10.998, 0.845, 1.916], [9.971, 1.556, 12.405], [13.053, 3.298, 3.113], [10.742, 10.8, 0.639], [7.723, 0.158, 3.225], [5.48, 0.825, 4.077], [2.403, 5.938, 14.045], [11.828, 1.047, 9.735], [2.084, 12.579, 12.351], [5.265, 13.514, 14.159], [1.039, 0.259, 9.194], [4.874, 5.289, 10.934]], "S": [[13.547, 1.442, 8.427], [8.71, 13.824, 5.226], [12.088, 2.749, 1.143], [9.429, 10.145, 5.184], [2.349, 11.365, 10.453], [11.819, 2.425, 4.773], [8.937, 2.032, 2.565], [3.787, 14.061, 12.563], [0.49, 1.968, 3.311], [11.916, 4.572, 8.633], [6.066, 1.048, 0.631], [2.743, 0.045, 1.778], [13.565, 10.317, 13.151], [6.18, 7.92, 7.853], [10.136, 0.17, 14.154], [11.912, 12.725, 4.404], [5.458, 4.608, 3.291], [10.388, 5.241, 3.449], [2.54, 2.259, 9.493], [5.011, 9.98, 12.502], [7.675, 10.656, 10.109], [12.019, 2.161, 11.666], [7.095, 12.818, 12.999]], "Sb": [[3.855, 13.089, 4.316], [10.228, 10.598, 7.467], [5.555, 7.303, 0.122], [8.461, 6.851, 3.398], [4.229, 2.063, 2.032], [11.777, 6.833, 5.217], [5.776, 11.849, 11.094], [3.126, 10.594, 7.373], [8.515, 0.232, 10.507], [11.708, 13.036, 7.099], [14.227, 11.264, 9.952], [0.07, 12.03, 7.189], [0.689, 1.265, 0.979], [3.886, 3.947, 13.001], [2.751, 6.947, 5.796], [14.064, 8.037, 8.814], [8.007, 12.286, 8.28], [12.134, 12.489, 13.445], [6.538, 10.04, 0.112], [10.455, 6.744, 14.233], [4.491, 14.294, 7.91], [6.432, 3.878, 9.296], [2.989, 9.541, 4.63], [13.227, 7.399, 1.054], [1.13, 11.085, 0.077], [7.039, 5.23, 1.48], [11.548, 8.28, 10.219], [1.31, 3.247, 11.878], [13.977, 5.844, 3.413], [1.224, 8.857, 2.119], [2.638, 5.294, 3.448], [8.519, 5.134, 10.827], [11.497, 9.132, 2.603], [13.758, 13.027, 1.386], [7.081, 5.196, 5.336], [4.311, 8.707, 9.198], [6.603, 7.208, 11.625], [5.517, 11.918, 6.521], [3.046, 6.028, 9.165], [13.516, 10.9, 3.608], [2.93, 3.59, 7.438], [0.636, 5.946, 10.736]], "Te": [[9.572, 9.241, 13.247], [11.314, 12.854, 10.122], [0.276, 0.017, 11.875], [12.091, 6.125, 11.998], [0.38, 3.979, 6.322], [2.356, 0.433, 6.079], [4.501, 11.607, 1.408], [9.655, 1.873, 8.551], [9.194, 6.879, 6.844], [6.072, 1.628, 10.868], [1.956, 7.831, 12.299], [13.744, 9.369, 6.132], [8.708, 12.132, 1.871], [6.12, 1.746, 6.452], [8.833, 3.725, 13.244], [5.784, 9.184, 4.067], [0.251, 4.502, 14.333]]}}, "structure_relaxed_by_dft": {"cubic_cell_side_angstrom": 14.407, "positions_angstrom": {"Ge": [[3.162, 7.103, 1.95], [5.161, 7.273, 5.591], [9.691, 12.104, 4.175], [13.083, 5.923, 7.665], [9.337, 3.228, 4.722], [10.516, 6.477, 9.647], [10.755, 0.893, 2.078], [10.046, 1.483, 12.56], [12.903, 3.037, 3.498], [10.818, 10.537, 0.559], [7.633, 0.15, 2.965], [5.492, 0.994, 4.035], [2.837, 5.743, 14.221], [11.95, 1.057, 9.833], [2.138, 12.646, 12.465], [5.271, 13.757, 14.15], [0.99, 0.039, 9.722], [5.149, 5.294, 10.716]], "S": [[13.824, 1.451, 8.759], [8.508, 13.779, 5.057], [12.062, 2.759, 1.448], [9.487, 10.244, 5.386], [2.444, 11.529, 10.497], [11.485, 2.4, 5.102], [8.776, 2.241, 2.6], [3.781, 14.244, 12.55], [0.221, 1.599, 3.694], [11.885, 4.762, 9.157], [5.941, 1.299, 0.586], [2.652, 0.221, 1.736], [13.955, 10.374, 12.817], [6.083, 7.763, 7.618], [10.323, 0.085, 14.283], [11.864, 12.675, 4.21], [5.628, 4.881, 2.531], [10.232, 5.285, 3.774], [3.09, 2.544, 9.196], [4.822, 10.355, 12.392], [7.43, 10.855, 9.843], [12.037, 2.218, 11.759], [7.085, 13.07, 12.928]], "Sb": [[3.801, 13.31, 4.351], [10.343, 11.058, 7.566], [5.633, 7.476, 14.175], [8.448, 7.019, 3.733], [4.071, 2.245, 2.031], [11.537, 6.966, 5.654], [5.674, 12.195, 10.997], [3.046, 10.591, 7.19], [8.701, 0.167, 10.523], [11.865, 13.35, 6.621], [0.003, 11.839, 9.613], [0.102, 12.06, 6.743], [0.351, 1.082, 1.296], [4.385, 3.969, 12.89], [2.478, 7.154, 5.748], [14.305, 8.035, 8.888], [7.915, 12.612, 8.18], [12.509, 12.281, 13.604], [6.489, 10.248, 14.233], [9.915, 6.981, 13.644], [4.422, 14.338, 8.15], [7.065, 4.007, 9.327], [2.819, 9.698, 4.402], [12.84, 6.531, 1.246], [1.544, 10.735, 14.282], [7.556, 5.855, 1.209], [11.997, 8.591, 10.533], [1.839, 3.1, 11.842], [13.996, 5.427, 4.044], [0.65, 8.204, 1.608], [2.419, 5.145, 3.669], [8.647, 5.503, 11.431], [11.253, 8.622, 2.405], [14.249, 12.415, 1.547], [6.512, 5.079, 4.841], [4.303, 8.659, 9.069], [6.499, 7.494, 11.407], [5.418, 12.074, 6.475], [3.312, 5.9, 8.895], [13.647, 10.091, 3.32], [3.194, 3.354, 6.963], [1.033, 5.637, 10.599]], "Te": [[9.455, 9.635, 12.819], [11.498, 12.923, 10.257], [0.163, 14.38, 12.369], [12.585, 6.65, 12.606], [0.109, 4.016, 6.584], [2.223, 0.384, 6.318], [4.593, 11.851, 1.426], [9.81, 1.783, 8.512], [9.297, 7.04, 7.367], [6.335, 1.769, 10.779], [1.986, 7.521, 12.429], [13.513, 9.311, 6.378], [8.759, 11.665, 1.799], [5.92, 1.832, 6.562], [8.793, 3.497, 13.579], [5.643, 9.347, 4.003], [0.757, 3.936, 14.402]]}}, "run_times": ["melt and quench on a learned NEP in LAMMPS, and an anneal on PET-MAD-S 1.6, 6 runs (100 atoms): 1,025 to 1,444 s each on 4 vCPUs (AMD EPYC).", "r²SCAN+rVV10 relaxation in VASP, 6 runs (100 atoms): 597 to 3,266 s each on 16 vCPUs (AMD EPYC, Intel Xeon).", "r²SCAN response to a field in VASP, 2 runs (100 atoms): 4,006 to 11,762 s each on 16 vCPUs (AMD EPYC).", "r²SCAN+rVV10 force constants in VASP (100 atoms): 726 s on 16 vCPUs (AMD EPYC).", "r²SCAN+rVV10 elastic constants in VASP, 6 runs (100 atoms): 770 to 1,830 s each on 16 vCPUs (AMD EPYC, Intel Xeon).", "HSE06 levels in VASP, 4 runs (100 atoms): 158 to 318 s each on 16 vCPUs (AMD EPYC, Intel Xeon).", "r²SCAN optical spectrum in VASP, 4 runs (100 atoms): 467 to 999 s each on 16 vCPUs (AMD EPYC, Intel Xeon).", "r²SCAN response to a field in VASP, with no result, 2 runs: 61 to 63 s each on 16 vCPUs (Intel Xeon)."]}